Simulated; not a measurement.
{"formula": "La3AlVSe7", "space_group": "P6_3", "property": "band gap and magnetic moments under pressure", "method": {"name": "r²SCAN+rVV10, from cells of slightly less and more volume with the shape and atoms relaxed, at 0 K", "program": "dft", "known_error": "In our tests of r²SCAN on nine mostly stiff crystals without moments, the gap's dE/d ln V was on average 1.0 eV from the measured one and its dE/dP 7 meV per GPa, though a soft crystal's error per GPa can be many times that, and those tests say nothing of a magnet's slopes."}, "notes": ["The remaining notes are on the crystal's structure and ground state.", "Without a U, the gap in r²SCAN+rVV10 of a compound with moments on an open d shell can be several times too narrow.", "r²SCAN+rVV10 can choose the wrong magnetic order, or give one to a crystal that really has none."], "caution": "Some of these results are doubtful; see the notes after them.", "values": {"gap_slope_with_pressure_meV_per_GPa": 12.6, "gap_slope_with_log_volume_eV": -0.67, "least_direct_gap_slope_with_log_volume_eV": -0.64, "log_moment_slope_with_log_volume": 0.14, "hydrostatic_bulk_modulus_GPa": 53.2}, "structure": {"cell": {"a": 10.468, "c": 6.445}, "sites": [["La", "6c", 0.1544, 0.3759, 0], ["Al", "2b", "1/3", "2/3", 0.4177], ["V", "2a", 0, 0, 0.315], ["Se", "2b", "1/3", "2/3", 0.7826], ["Se", "6c", 0.098, 0.2341, 0.5666], ["Se", "6c", 0.0915, 0.5684, 0.2777]], "relaxed_in": "r²SCAN+rVV10", "starting_structure": "a guess, made by putting other elements into another crystal's structure, and relaxing or resizing it with learned potentials"}, "ground_state": {"method": "r²SCAN+rVV10", "program": "dft", "energy_above_hull_meV_per_atom": 0, "band_gap_eV": 1.59, "magnetic_order": "antiferromagnetic"}, "notes_on_the_results": {"notes": ["With 2% less and more volume (steps of 0.02 in ln V), and the shape and atoms relaxed, in the same magnetic order, the pressure changes by +1.11 and −1.02 GPa, which is a bulk modulus of 53.2 GPa. Each 1% of volume changes a by 0.28% and c by 0.43%.", "The r²SCAN+rVV10 gap changes by +14 meV when squeezed and by −13 meV when stretched, so dE/d ln V is −0.67 eV and dE/dP is 12.6 meV per GPa.", "The least direct gap changes by +13 meV when squeezed and by −13 meV when stretched, so its dE/d ln V is −0.64 eV and its dE/dP is 12.1 meV per GPa.", "The integral of the spin density's size, which is 0.25 μB per atom, changes by −0.30% when squeezed and by +0.28% when stretched, so d ln m/d ln V is 0.14.", "A slope of under 1 eV in the volume is within the method's error, so even its sign is unsure."]}, "run_times": {"this_property": ["r²SCAN+rVV10 relaxation in a fixed cell, 7 runs (24 atoms, 96 k-points, spin-polarised): from 78 s (3 steps) to 3.1 min (5 steps) on 16 vCPUs (AMD EPYC), summing to 13 min.", "r²SCAN+rVV10 single point with band energies, 3 runs (24 atoms, 96 k-points, bands at 44 k-points, spin-polarised): 61 to 79 s each on 16 vCPUs (AMD EPYC), summing to 3.5 min.", "Together these used 4.4 vCPU-hours."]}}